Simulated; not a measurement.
{"formula": "Tl3Nd2ErSe6", "space_group": "C2/m", "property": "effective masses", "method": {"name": "r²SCAN+rVV10 without spin–orbit coupling or phonons, as the bare bands' conductivity masses, averaged over each edge's carriers at 300 K", "program": "Our DFT code and BoltzTraP2 26.3.1", "known_error": "We have no test with 4f electrons in the core, and in our tests against HSE06 with spin–orbit coupling, r²SCAN's mean masses were 8% off for the electrons of 12 semiconductors and 13% off for the holes of nine, which were mostly too light."}, "notes": ["A carrier's mass is the harmonic mean over directions.", "The distance to the next band is the least at one k-point, among the states within 0.1 eV of the edge.", "Spin–orbit coupling on its heavy atoms can change the masses markedly.", "Real 4f levels, which are left out, can lie within the gap, and then take the place of a band edge.", "Coordinates of k are in the reciprocal axes of the conventional cell.", "The remaining notes are on the crystal's structure and ground state.", "Nd and Er are calculated as trivalent, with their 4f electrons held in the core, so those moments and levels are left out. Their PAW files are pslibrary's, regenerated with an added f projector that was set by agreement with VASP.", "The gap in r²SCAN+rVV10 is typically 20 to 30% too narrow, by our tests.", "The ground state's values with spin–orbit coupling are our DFT code's without it, plus the changes that VASP finds in r²SCAN, since our DFT code can't add it with our PAW files that hold 4f electrons in the core."], "caution": "Some of these results are doubtful; see the notes after them.", "structure": {"cell": {"a": 7.306, "b": 12.646, "c": 8.051, "beta": 107.59}, "sites": [["Tl", "2a", 0, 0, 0], ["Tl", "4g", 0, 0.3309, 0], ["Nd", "4h", 0, 0.1664, 0.5], ["Er", "2d", 0, 0.5, 0.5], ["Se", "4i", 0.2484, 0, 0.7123], ["Se", "8j", 0.2307, 0.3389, 0.7091]], "relaxed_in": "r²SCAN+rVV10", "starting_structure": "a calculated one from the Alexandria database"}, "values": {"electron_mass_mₑ": 0.83, "electron_masses_by_direction_mₑ": {"at 2° from a": 0.52, "along b": 0.69, "at 2° from the normal to the ab plane": 4.2}, "electron_density_of_states_mass_mₑ": 3.2, "effective_density_of_conduction_states_at_300_K_per_cm3": 1.5e+20, "conduction_bottom_at": "zone-boundary point k = (0.5, 0.5, −0.5)", "distance_to_the_next_conduction_band_eV": 0.18, "hole_mass_mₑ": 0.28, "hole_masses_by_direction_mₑ": {"normal to the ab plane": 0.18, "along a": 0.41, "along b": 0.41}, "hole_density_of_states_mass_mₑ": 0.3, "effective_density_of_valence_states_at_300_K_per_cm3": 4.1e+18, "valence_top_at": "zone-boundary point k = (0, 0, 0.5)", "distance_to_the_next_valence_band_eV": 1.02}, "ground_state": {"method": "r²SCAN+rVV10", "program": "our DFT code", "energy_above_hull_meV_per_atom": 4, "magnetic_order_without_4f_moments": "none"}, "notes_on_the_results": {"notes": ["HSE06 puts the conduction bottom near k = (0.66, 0, −0.57), so the electrons' masses may differ from these."]}, "run_times": {"this_property": ["Our DFT code, r²SCAN+rVV10 single point with band energies, 6 runs (12 atoms, 24 k-points): from 11 s (bands at 55 k-points) to 56 s (bands at 173 k-points) on 16 vCPUs, summing to 3.2 min.", "Our DFT code, r²SCAN+rVV10 single point with band energies (12 atoms, 24 k-points, bands at 1 k-point): 14 s on 4 vCPUs (Intel Xeon).", "BoltzTraP2, band interpolation and Boltzmann transport (12 atoms, 4 bands, 724 irreducible k-points): 25 s on 4 vCPUs (AMD EPYC).", "Together these used 53 vCPU-minutes."]}}